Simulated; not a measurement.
{"series": "Ions by the loss of PH3 from MCl2(PH3), in the gas", "what_changes": "the central atom, M", "about": "These values are gathered from the members' own records, and the series may have further members that aren't given here. A pair of members is compared in the methods that have both. The methods disagree on it if two put it in opposite orders, each by more than any stated margin, and it's otherwise too close to tell if one is within that margin. Signs are counted likewise. A percentage is null where the mean size is within the margin. Agreement between methods doesn't show that they're right.", "quantities": [{"quantity": "the threshold at 0 K of dissociative ionisation, in eV", "methods_and_checks": ["A threshold is the least energy that an electron has to bring for the parts at rest, with no barrier or resonance calculated, and a negative one means that the step gives out energy. Single points in PySCF, in a triple-zeta basis with diffuse functions (quadruple zeta for CCSD(T)), on ωB97X-D3(BJ) structures, with a shared spin–orbit shift and, unless the value is vertical, zero-point energy. A member may never have been made. Each ion has the lowest form that any start reached. Other isomers weren't searched for, and may lie lower. The check that follows covers only the members that are marked as within it. On 16 measured thresholds of dissociative ionisation (of halomethanes, three hydrides and three carbonyls), ωB97M-V is off by a mean of 0.25 eV (2.1%), which passes the limit of 3% that was set beforehand, as do its trends."], "members": [{"member": "e⁻ + CoCl2(PH3) → CoCl2⁺ + PH3 + 2 e⁻", "ωB97M-V": 11.45, "PBE0-D3(BJ)": 11.15, "r²SCAN-D4": 10.75, "B2GP-PLYP-D3(BJ)": 11.32, "CCSD(T)": 11.28}, {"member": "e⁻ + NiCl2(PH3) → NiCl2⁺ + PH3 + 2 e⁻", "note": "The methods disagree on the spin of NiCl2⁺: in CCSD(T) the quartet, at the neutral's structure, is 0.12 eV below the relaxed doublet that is given, in electronic energy. The methods disagree on the spin of NiCl2⁺: the quartet is lower in PBE0-D3(BJ) and r²SCAN-D4, by up to 0.57 eV. The relaxed NiCl2⁺ is taken as the doublet in every method. In ωB97M-V, NiCl2⁺ is a mixture of spins (⟨S²⟩ is 1.50, against 0.75 for a pure doublet), and no energy is corrected for that.", "ωB97M-V": 12.15, "PBE0-D3(BJ)": 12.12, "r²SCAN-D4": 12.23, "B2GP-PLYP-D3(BJ)": 12.29, "CCSD(T)": 12.37}, {"member": "e⁻ + ZnCl2(PH3) → ZnCl2⁺ + PH3 + 2 e⁻", "ωB97M-V": 12.11, "PBE0-D3(BJ)": 11.89, "r²SCAN-D4": 11.71, "B2GP-PLYP-D3(BJ)": 12.14, "CCSD(T)": 12.14}, {"member": "e⁻ + BCl2(PH3) → BCl2⁺ + PH3 + 2 e⁻", "ωB97M-V": 8.04, "PBE0-D3(BJ)": 8.47, "r²SCAN-D4": 8.41, "B2GP-PLYP-D3(BJ)": 8.17, "CCSD(T)": 8.14}, {"member": "e⁻ + AlCl2(PH3) → AlCl2⁺ + PH3 + 2 e⁻", "ωB97M-V": 8.19, "PBE0-D3(BJ)": 8.56, "r²SCAN-D4": 8.55, "B2GP-PLYP-D3(BJ)": 8.37, "CCSD(T)": 8.34}, {"member": "e⁻ + GaCl2(PH3) → GaCl2⁺ + PH3 + 2 e⁻", "ωB97M-V": 8.53, "PBE0-D3(BJ)": 8.69, "r²SCAN-D4": 8.79, "B2GP-PLYP-D3(BJ)": 8.61, "CCSD(T)": 8.55}, {"member": "e⁻ + InCl2(PH3) → InCl2⁺ + PH3 + 2 e⁻", "ωB97M-V": 8.52, "PBE0-D3(BJ)": 8.62, "r²SCAN-D4": 8.72, "B2GP-PLYP-D3(BJ)": 8.62, "CCSD(T)": 8.55}, {"member": "e⁻ + SiCl2(PH3) → SiCl2⁺ + PH3 + 2 e⁻", "ωB97M-V": 9.88, "PBE0-D3(BJ)": 9.93, "r²SCAN-D4": 9.74, "B2GP-PLYP-D3(BJ)": 9.87, "CCSD(T)": 9.89}, {"member": "e⁻ + GeCl2(PH3) → GeCl2⁺ + PH3 + 2 e⁻", "ωB97M-V": 10.47, "PBE0-D3(BJ)": 10.51, "r²SCAN-D4": 10.44, "B2GP-PLYP-D3(BJ)": 10.53, "CCSD(T)": 10.51}], "agreement": {"margin": 0.05, "all methods": {"on_each_member's_sign": {"agree": 9, "disagree": 0}, "on_each_pair's_order": {"agree": 34, "disagree": 0, "too_close_to_tell": 2}}, "PBE0-D3(BJ) against ωB97M-V": {"on_each_member's_sign": {"agree": 9, "disagree": 0}, "on_each_pair's_order": {"agree": 34, "disagree": 0, "too_close_to_tell": 2}, "mean_difference": 0.0667, "mean_absolute_difference_as_percent_of_the_mean_size": 1.9, "mean_absolute_difference_in_changes_between_members_as_percent_of_their_mean_size": 14.3}, "r²SCAN-D4 against ωB97M-V": {"on_each_member's_sign": {"agree": 9, "disagree": 0}, "on_each_pair's_order": {"agree": 34, "disagree": 0, "too_close_to_tell": 2}, "mean_difference": 0.0, "mean_absolute_difference_as_percent_of_the_mean_size": 2.8, "mean_absolute_difference_in_changes_between_members_as_percent_of_their_mean_size": 21.1}, "B2GP-PLYP-D3(BJ) against ωB97M-V": {"on_each_member's_sign": {"agree": 9, "disagree": 0}, "on_each_pair's_order": {"agree": 34, "disagree": 0, "too_close_to_tell": 2}, "mean_difference": 0.0644, "mean_absolute_difference_as_percent_of_the_mean_size": 1.0, "mean_absolute_difference_in_changes_between_members_as_percent_of_their_mean_size": 5.4}, "CCSD(T) against ωB97M-V": {"on_each_member's_sign": {"agree": 9, "disagree": 0}, "on_each_pair's_order": {"agree": 34, "disagree": 0, "too_close_to_tell": 2}, "mean_difference": 0.0478, "mean_absolute_difference_as_percent_of_the_mean_size": 0.9, "mean_absolute_difference_in_changes_between_members_as_percent_of_their_mean_size": 6.0}}}, {"quantity": "the threshold at 0 K of dissociative attachment, with the electron on what remains, in eV", "methods_and_checks": ["A threshold is the least energy that an electron has to bring for the parts at rest, with no barrier or resonance calculated, and a negative one means that the step gives out energy. Single points in PySCF, in a triple-zeta basis with diffuse functions (quadruple zeta for CCSD(T)), on ωB97X-D3(BJ) structures, with a shared spin–orbit shift and, unless the value is vertical, zero-point energy. A member may never have been made. Each ion has the lowest form that any start reached. Other isomers weren't searched for, and may lie lower. Thresholds of attachment aren't checked against measurements."], "members": [{"member": "e⁻ + CoCl2(PH3) → CoCl2⁻ + PH3", "note": "In the reference determinant of B2GP-PLYP-D3(BJ), CoCl2⁻ is a mixture of spins (⟨S²⟩ is 2.17, against 2.00 for a pure triplet), which makes B2GP-PLYP-D3(BJ) less sure.", "ωB97M-V": -1.9, "PBE0-D3(BJ)": -1.67, "r²SCAN-D4": -1.73, "B2GP-PLYP-D3(BJ)": -2.0, "CCSD(T)": -1.82}, {"member": "e⁻ + NiCl2(PH3) → NiCl2⁻ + PH3", "ωB97M-V": -2.19, "PBE0-D3(BJ)": -1.97, "r²SCAN-D4": -1.75, "B2GP-PLYP-D3(BJ)": -2.58, "CCSD(T)": -2.25}, {"member": "e⁻ + ZnCl2(PH3) → ZnCl2⁻ + PH3", "ωB97M-V": -0.72, "PBE0-D3(BJ)": -0.68, "r²SCAN-D4": -0.74, "B2GP-PLYP-D3(BJ)": -0.64, "CCSD(T)": -0.63}, {"member": "e⁻ + BCl2(PH3) → BCl2⁻ + PH3", "ωB97M-V": -0.59, "PBE0-D3(BJ)": -0.14, "r²SCAN-D4": -0.16, "B2GP-PLYP-D3(BJ)": -0.36, "CCSD(T)": -0.64}, {"member": "e⁻ + AlCl2(PH3) → AlCl2⁻ + PH3", "ωB97M-V": -1.97, "PBE0-D3(BJ)": -1.61, "r²SCAN-D4": -1.5, "B2GP-PLYP-D3(BJ)": -1.69, "CCSD(T)": -1.83}, {"member": "e⁻ + GaCl2(PH3) → GaCl2⁻ + PH3", "ωB97M-V": -2.71, "PBE0-D3(BJ)": -2.47, "r²SCAN-D4": -2.43, "B2GP-PLYP-D3(BJ)": -2.53, "CCSD(T)": -2.66}, {"member": "e⁻ + InCl2(PH3) → InCl2⁻ + PH3", "ωB97M-V": -2.88, "PBE0-D3(BJ)": -2.73, "r²SCAN-D4": -2.72, "B2GP-PLYP-D3(BJ)": -2.85, "CCSD(T)": -2.93}, {"member": "e⁻ + SiCl2(PH3) → SiCl2⁻ + PH3", "ωB97M-V": -0.82, "PBE0-D3(BJ)": -0.83, "r²SCAN-D4": -0.93, "B2GP-PLYP-D3(BJ)": -0.8, "CCSD(T)": -0.9}, {"member": "e⁻ + GeCl2(PH3) → GeCl2⁻ + PH3", "ωB97M-V": -1.08, "PBE0-D3(BJ)": -1.0, "r²SCAN-D4": -1.07, "B2GP-PLYP-D3(BJ)": -0.98, "CCSD(T)": -1.09}], "agreement": {"margin": 0.05, "all methods": {"on_each_member's_sign": {"agree": 9, "disagree": 0}, "on_each_pair's_order": {"agree": 32, "disagree": 1, "too_close_to_tell": 3}}, "PBE0-D3(BJ) against ωB97M-V": {"on_each_member's_sign": {"agree": 9, "disagree": 0}, "on_each_pair's_order": {"agree": 35, "disagree": 1}, "mean_difference": 0.196, "mean_absolute_difference_as_percent_of_the_mean_size": 12.0, "mean_absolute_difference_in_changes_between_members_as_percent_of_their_mean_size": 17.1}, "r²SCAN-D4 against ωB97M-V": {"on_each_member's_sign": {"agree": 9, "disagree": 0}, "on_each_pair's_order": {"agree": 34, "disagree": 1, "too_close_to_tell": 1}, "mean_difference": 0.203, "mean_absolute_difference_as_percent_of_the_mean_size": 14.1, "mean_absolute_difference_in_changes_between_members_as_percent_of_their_mean_size": 24.8}, "B2GP-PLYP-D3(BJ) against ωB97M-V": {"on_each_member's_sign": {"agree": 9, "disagree": 0}, "on_each_pair's_order": {"agree": 34, "disagree": 1, "too_close_to_tell": 1}, "mean_difference": 0.0478, "mean_absolute_difference_as_percent_of_the_mean_size": 9.5, "mean_absolute_difference_in_changes_between_members_as_percent_of_their_mean_size": 21.6}, "CCSD(T) against ωB97M-V": {"on_each_member's_sign": {"agree": 9, "disagree": 0}, "on_each_pair's_order": {"agree": 34, "disagree": 0, "too_close_to_tell": 2}, "mean_difference": 0.0122, "mean_absolute_difference_as_percent_of_the_mean_size": 4.1, "mean_absolute_difference_in_changes_between_members_as_percent_of_their_mean_size": 9.0}}}]}